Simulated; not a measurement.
{"formula": "Hf2Fe2Ir2ZnAl", "space_group": "P-4m2", "property": "altermagnetism and spin splitting", "method": {"name": "r²SCAN", "program": "dft", "known_error": "Its classing of a given order agreed with a second analysis for all 137 antiferromagnets in our tests, so it is as sure as the calculated order and structure."}, "notes": ["In the calculated order, spins are opposed in all of the Fe–Fe pairs at 4.36 Å and in none at 4.38 Å. The real crystal's pattern can be another.", "The values leave out spin–orbit coupling.", "The remaining notes are on the crystal's structure and ground state.", "r²SCAN puts the magnetic metals Cr, Fe and Co too low in energy beside many of their compounds, so one that has been made can seem unstable, most of all where that element is among its competing phases.", "r²SCAN can give a metal moments that are too large, or that the real one lacks, and can choose the wrong order."], "structure": {"cell": {"a": 4.471, "c": 6.041}, "sites": [["Hf", "1a", 0, 0, 0], ["Hf", "1c", 0.5, 0.5, 0.5], ["Fe", "2g", 0, 0.5, 0.251], ["Ir", "2g", 0, 0.5, 0.7409], ["Zn", "1b", 0.5, 0.5, 0], ["Al", "1d", 0, 0, 0.5]], "relaxed_in": "r²SCAN", "starting_structure": "a calculated one from the Open Quantum Materials Database"}, "values": {"is_altermagnet": false, "largest_spin_moment_within_a_sphere_μB": 2.34, "best_other_order_less_best_altermagnet_meV_per_magnetic_atom": -14}, "ground_state": {"method": "r²SCAN", "program": "dft", "energy_above_hull_meV_per_atom": 146, "magnetic_order": "antiferromagnetic"}, "notes_on_the_results": {"notes": ["It isn't an altermagnet, since a translation takes one spin's atoms to the other's, which makes the two spins' bands the same at every k-point. Of the orders that were searched, the best altermagnet lies 14 meV per Fe higher."]}}